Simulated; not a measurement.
{"formula": "Cu2CdSnTe3Se", "space_group": "Cm", "property": "surface energy and band edges", "of": {"face": "(1 1 0)", "terminations": ["half a plane of Te, with Cu at 0.82 Å and Se at 1.54 Å beneath it as cut", "half a plane of Te, with Cd at 0.52 Å beneath it as cut"]}, "method": {"name": "r²SCAN+rVV10 on a slab", "program": "dft"}, "notes": ["The cut leaves half of one plane on each side, and a face that ends in a whole plane can have very different values.", "The cut breaks 4.8 Cu–Te (2.56 to 2.58 Å), 2.4 Cd–Se (2.67 Å), 1.2 Cd–Te (2.81 Å) and 1.2 Sn–Te (2.78 Å) bonds per nm², for the two new faces together.", "The slab's two sides differ, so its energy and stress are their means, and any pair of numbers is in the order of the terminations.", "The slab is bare and stoichiometric. A learned potential (PET-OMat) chose its cut.", "The values leave out spin–orbit coupling.", "The remaining notes are on the crystal's structure and ground state.", "r²SCAN+rVV10 puts Cu's and Ag's filled d levels too high, so such a compound's gap is typically 0.6 to 1.1 eV too narrow, and can close.", "With spin–orbit coupling a gap in r²SCAN+rVV10 is usually too narrow, so it needn't be nearer the real one than the gap without."], "caution": "Some of these results are doubtful; see the notes after them.", "structure": {"cell": {"a": 8.645, "b": 8.661, "c": 7.406, "beta": 125.35}, "sites": [["Cu", "4b", 0, 0.2374, 0], ["Cd", "2a", 0.4826, 0, 0.478], ["Sn", "2a", 0.0055, 0, 0.483], ["Te", "2a", 0.6099, 0, 0.2022], ["Te", "4b", 0.1379, 0.2489, 0.7732], ["Se", "2a", 0.1045, 0, 0.2104]], "relaxed_in": "r²SCAN+rVV10", "starting_structure": "a calculated one from the Open Quantum Materials Database", "slab": {"atoms": 64, "thickness_A": 21.9, "surface_cell": {"a": 7.41, "b": 11.42, "gamma": 102.1}}}, "values": {"mean_surface_energy_J_per_m2": null, "ionisation_energy_eV": null, "electron_affinity_eV": null}, "ground_state": {"method": "r²SCAN+rVV10", "program": "dft", "energy_above_hull_meV_per_atom": 25, "magnetic_order": "none"}, "notes_on_the_results": {"notes": ["As cut, the slab seems to have an electric field inside, from a polar cut or from charge that passes between its sides, and it wasn't relaxed. Another termination of this face needn't have one. Such a field tilts a slab's levels, and makes its energy depend on its thickness. So its figures are unreliable, and none is given as a value."], "on_the_method": {"known_error": "None applies, since it gives no value."}}, "run_times": {"this_property": ["The learned potential PET-OMat, first guess at the structure, which DFT may not use (8 atoms): 9 s on 4 vCPUs (Intel Xeon).", "The learned potential PET-OMat, screening and relaxations of candidate slabs, 3 runs (at most 128 atoms): from 44 s (1 face) to 3.0 min (13 faces) on 16 vCPUs, summing to 5.6 min.", "r²SCAN+rVV10 single point, 21 runs: from 27 s (24 atoms, 9 k-points, cell with vacuum) to 9.2 min (64 atoms, 40 k-points, cell with vacuum) on 16 vCPUs, summing to 45 min.", "r²SCAN+rVV10 single point, 4 runs: from 30 s (8 atoms, 150 k-points) to 2.2 min (32 atoms, 25 k-points, cell with vacuum) on 4 vCPUs, summing to 3.8 min.", "r²SCAN+rVV10 relaxation in a fixed cell (24 atoms, 16 k-points, cell with vacuum, 5 steps): 6 s on one H100 GPU.", "r²SCAN+rVV10 relaxation in a fixed cell, 6 runs (cell with vacuum): from 56 s (24 atoms, 9 k-points, 6 steps) to 2.9 min (40 atoms, 25 k-points, 5 steps) on 16 vCPUs (AMD EPYC), summing to 11 min.", "r²SCAN+rVV10 single point with band energies, 2 runs (cell with vacuum): 59 s (32 atoms, 25 k-points, bands at 20 k-points) and 5.1 min (64 atoms, 12 k-points, bands at 17 k-points) on 16 vCPUs (AMD EPYC).", "r²SCAN+rVV10 single point with band energies (8 atoms, 75 k-points, bands at 1 k-point): 10 s on 4 vCPUs (Intel Xeon 6975P-C).", "HSE06 single point with band energies, 2 runs (8 atoms, 75 k-points): 32 s (bands at 5 k-points) and 64 s (bands at 4 k-points) on 16 vCPUs.", "HSE06 single point, 3 runs: from 2.7 min (8 atoms, 75 k-points) to 17 min (24 atoms, 9 k-points, cell with vacuum) on 16 vCPUs (AMD EPYC), summing to 32 min.", "HSE06 single point (48 atoms, 6 k-points, cell with vacuum): 56 min on 32 vCPUs (AMD EPYC).", "Together these used 57 vCPU-hours and 6 s of an H100.", "These runs were for 5 cuts of its faces together."]}}